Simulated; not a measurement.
{"formula": "Sr2NbO3N", "space_group": "Cmcm", "property": "lattice thermal conductivity", "of": {"temperature_K": 300}, "method": {"name": "harmonic phonons by finite displacements in r²SCAN", "program": "Our DFT code for the forces and phonopy 4.13 for the interpolation, with our own scripts for the force constants and sums", "known_error": "In our tests of r²SCAN, 11 of 136 crystals with a measured structure had an imaginary mode, and in 7 crystals whose lowest mode was at 20i to 73i cm⁻¹, VASP's lay within 9 cm⁻¹ of it."}, "values": {"conductivity_W_per_m_K": null}, "structure": {"cell": {"a": 12.493, "b": 5.794, "c": 5.724}, "sites": [["Sr", "8g", 0.144, 0.2265, 0.25], ["Nb", "4c", 0, 0.7305, 0.25], ["O", "4a", 0, 0, 0], ["O", "8g", 0.1609, 0.7747, 0.25], ["N", "4b", 0, 0.5, 0]], "relaxed_in": "r²SCAN", "starting_structure": "a calculated one from the Open Quantum Materials Database"}, "ground_state": {"method": "r²SCAN", "program": "our DFT code", "energy_above_hull_meV_per_atom": 0, "magnetic_order": "none"}, "notes_on_the_results": {"notes": ["No conductivity was calculated, since the Boltzmann equation needs every phonon to be real.", "There are imaginary modes at 2 of the 6 wavevectors that were calculated. The lowest calculated mode is 131i cm⁻¹ at Γ. It has 44% of its kinetic energy on O, 35% on Nb and 21% on N, and moves the atoms mostly along c. So the crystal would distort at 0 K, unless zero-point motion prevents it. Heat can make such a structure stable, which harmonic phonons can't show.", "The remaining notes are on the crystal's structure and ground state.", "At its size, the gap in r²SCAN is typically 20 to 40% too narrow, by our tests, and can be under half the real one."]}, "run_times": {"this_property": ["Our DFT code, r²SCAN single point (14 atoms, 256 k-points): 23 s on 4 vCPUs (AMD EPYC).", "Our DFT code, r²SCAN single point, 63 runs: from 11 s (14 atoms, 256 k-points) to 60 s (28 atoms, 128 k-points) on 16 vCPUs, summing to 31 min.", "Our DFT code, r²SCAN DFPT permittivity and Born charges with their ground state (14 atoms, 120 k-points, 675-point k-mesh for the density and further k-points of its own for the field's response): 1.9 min on 16 vCPUs (AMD EPYC).", "phonopy, phonon spectrum and thermal properties from given force constants (14 atoms): 5 s on 4 vCPUs (AMD EPYC).", "phonopy, phonon density of states from given force constants (14 atoms): 3 s on 4 vCPUs (AMD EPYC).", "Together these used 8.9 vCPU-hours."]}}